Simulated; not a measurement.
{"formula": "Na3AuO2", "space_group": "Ibam", "property": "relaxed structure and formation energy", "method": {"name": "r²SCAN", "program": "dft", "known_error": "On oxides and halides in our tests, it missed measured formation enthalpies by 0.07 eV per atom and volumes by 1% on average. Its competing phases and elements may have used any of our builds. Put on one zero, their energies agreed within 0.13 meV per atom in nine of ten, but about one magnetic run in fifty ended in another state."}, "notes": ["A learned potential took the relaxation's first steps, and DFT finished it. No distortion of lower symmetry was looked for, except any that an order of spins or orbitals brings, so the crystal may be unstable against one.", "The values with spin–orbit coupling rest on a further run, with no atom moved. All the others leave it out.", "The hull is built from a list of measured and predicted phases of these elements, in the same method. Most of those were relaxed by a learned potential and then loosely by DFT, which in a few left the potential's cell as it was.", "In our tests the cohesive energies of 22 transition metals missed by 0.4 eV per atom on average, and a compound carries its elements' errors in proportion.", "A label such as Na1 counts that element's sites, in the structure's order.", "The formation energy is relative to bcc Na, fcc Au and O₂ molecules.", "In our tests on compounds of Rh, Ir, Pd, Pt or Au with oxygen or a halogen, the gap in r²SCAN was typically 30 to 50% narrower than HSE06's, which may itself be too wide.", "With spin–orbit coupling a gap in r²SCAN is usually too narrow, so it needn't be nearer the real one than the gap without."], "values": {"formation_energy_eV_per_atom": -1.202, "energy_above_hull_meV_per_atom": 0, "cohesive_energy_eV_per_atom": 3.26, "band_gap_eV": 1.78, "gap_is_direct": false, "least_direct_gap_eV": 1.9, "density_g_per_cm3": 5.7, "volume_Å3_per_atom": 14.47, "magnetic_order": "none", "formation_energy_with_spin_orbit_eV_per_atom": -1.2, "band_gap_with_spin_orbit_eV": 1.68, "least_direct_gap_with_spin_orbit_eV": 1.79, "dimensions_of_bonding": 3, "is_polar": false, "nearest_neighbours_Å": {"Au–O": 2.06, "Na–O": 2.37}, "neighbours": {"Na1": "4 O at 2.42 Å [NaO₄ tetrahedron, angles 103 to 120°]", "Na2": "4 O at 2.37 Å [NaO₄ tetrahedron, angles 100 to 126°]", "Au": "2 O at 2.06 Å (180° apart)", "O": "1 Au at 2.06 Å and 6 Na (4 at 2.37 and 2 at 2.42 Å)"}, "shortest_distances_of_other_pairs_Å": {"Na–Na": 2.69, "Na–Au": 2.95, "Au–Au": 3.03}, "lowest_mixture_of_other_formulas": [{"formula": "Na5AuO3", "space_group": "C2/m", "share_of_atoms": 0.5, "formation_energy_eV_per_atom": -1.228, "structure_is_from": "Alexandria"}, {"formula": "Na5AuO4", "space_group": "Fddd", "share_of_atoms": 0.417, "formation_energy_eV_per_atom": -1.266, "structure_is_by_analogy": true}, {"formula": "NaAu5", "space_group": "P6/mmm", "share_of_atoms": 0.083, "formation_energy_eV_per_atom": -0.213, "structure_is_by_analogy": true}], "energy_above_that_mixture_meV_per_atom": -43}, "measured": ["Measured on Na3AuO2 (P42/mnm): volume 17.97 Å³/atom (diffraction)."], "structure": {"cell": {"a": 5.356, "b": 10.694, "c": 6.062}, "sites": [["Na", "4a", 0, 0, 0.25], ["Na", "8g", 0, 0.2632, 0.25], ["Au", "4d", 0.5, 0, 0], ["O", "8j", 0.226, 0.1356, 0]], "relaxed_in": "r²SCAN", "before_relaxation": {"source": "a calculated one from the Alexandria database", "space_group": "Ibam", "cell": {"a": 5.457, "b": 10.884, "c": 6.163}, "sites": [["Na", "4a", 0, 0, 0.25], ["Na", "8g", 0, 0.2636, 0.25], ["Au", "4d", 0.5, 0, 0], ["O", "8j", 0.2271, 0.1355, 0]]}}, "notes_on_the_results": {"notes": ["Through its 4 O, Na1 shares edges with 4 Na, and corners with 12 Na (Na–O–Na 101 to 169°). Through its 4 O, Na2 shares edges with 5 Na, and corners with 10 Na (Na–O–Na 101 to 169°). That count leaves out Au.", "Another structure of this formula, a measured one (COD 1510250) in space group P4_2/mnm, lies 1 meV per atom above the crystal, which counts as a tie, and its volume is about 22% larger.", "The relaxed crystal is itself among the listed phases, one built by analogy with a form of Na₃AgO₂.", "No moments survive from a start with parallel spins.", "The band gap is indirect, from the zone-boundary point k = (0, 1, 0) to a point near k = (0, 0.17, 0). The least direct gap lies at a point near k = (0, 0.22, 0). Here k is in the reciprocal axes of the conventional cell."]}, "run_times": {"relaxation_and_ground_state": ["The learned potential PET-MAD, first guess at the structure, which DFT may not use (12 atoms): 9 s on 4 vCPUs (AMD EPYC).", "r²SCAN single point, 3 runs (12 atoms): from 10 s (32 k-points) to 22 s (240 k-points) on 4 vCPUs (Intel Xeon), summing to 51 s.", "r²SCAN relaxation (12 atoms, 72 k-points, 6 steps): 16 s on 4 vCPUs (Intel Xeon).", "r²SCAN single point with band energies, 2 runs (12 atoms, 72 k-points): 11 s (bands at 15 k-points) and 18 s (bands at 76 k-points) on 4 vCPUs (Intel Xeon).", "r²SCAN+SOC single point with band energies, 2 runs (12 atoms, 32 k-points): 4 s (bands at 12 k-points) and 10 s (with a search for the band edges over many further k-points) on 16 vCPUs.", "Together these used 11 vCPU-minutes."]}}